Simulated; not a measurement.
{"formula": "C12H9ClN4Pt", "space_group": "C2/c", "property": "Bader charges", "method": {"name": "r²SCAN+rVV10, with Bader's analysis of the density", "program": "our DFT code", "known_error": "In our tests on over 100 crystals, our DFT code's and VASP's mean charges of an element differed by 0.01 e in the median, and by about 0.3 e at most, in perchlorates, where our DFT code's match a calculation with all the electrons."}, "notes": ["Sites are numbered by element in the order of the structure's list, and are given only where an element's atoms differ by 0.05 e or more.", "A Bader charge is not an oxidation state: in a salt it's usually smaller, and in an alloy it also counts how the atoms share the space.", "Our own script averages the atoms' charges, and gives any maximum of the density on a bond between two like atoms of a non-metal or metalloid to those atoms.", "The values leave out spin–orbit coupling.", "The remaining notes are on the crystal's structure and ground state.", "In a crystal of molecules, the gap in r²SCAN+rVV10 was typically 35 to 45% narrower than by G₀W₀ in our tests.", "With spin–orbit coupling a gap in r²SCAN+rVV10 is usually too narrow, so it needn't be nearer the real one than the gap without."], "values": {"mean_charges_e": {"Pt": 0.65, "C": 0.2, "N": -0.84, "H": 0.1, "Cl": -0.67}, "charges_of_unlike_sites_e": {"C1": 0.0, "C2": -0.01, "C3": 0.34, "C4": 0.01, "C5": 0.01, "C6": 0.4, "C7": 0.48, "N1": -0.76, "N2": -0.93, "H1": 0.05, "H2": 0.1, "H3": 0.15, "H4": 0.08, "H5": 0.12}, "mean_basin_volumes_Å3": {"Pt": 21.6, "C": 10.4, "N": 10.4, "H": 6.4, "Cl": 36.1}}, "structure": {"cell": {"a": 10.36, "b": 14.709, "c": 7.618, "beta": 100.35}, "sites": [["Pt", "4e", 0, 0.1102, 0.25], ["C", "4e", 0, 0.7944, 0.25], ["C", "4e", 0, 0.9807, 0.25], ["C", "8f", 0.1032, 0.0658, 0.699], ["C", "8f", 0.1046, 0.1602, 0.6958], ["C", "8f", 0.1397, 0.4319, 0.931], ["C", "8f", 0.1885, 0.4827, 0.4045], ["C", "8f", 0.2315, 0.3702, 0.8865], ["N", "8f", 0.1695, 0.0856, 0.1649], ["N", "8f", 0.1967, 0.0056, 0.6525], ["H", "4e", 0, 0.7209, 0.25], ["H", "8f", 0.0511, 0.4152, 0.9792], ["H", "8f", 0.1506, 0.4151, 0.4175], ["H", "8f", 0.1834, 0.1976, 0.6523], ["H", "8f", 0.2322, 0.297, 0.8883], ["Cl", "4e", 0, 0.2753, 0.25]], "relaxed_in": "r²SCAN+rVV10", "starting_structure": "a measured one from the Crystallography Open Database"}, "ground_state": {"method": "r²SCAN+rVV10", "program": "our DFT code", "energy_above_hull_meV_per_atom": 281, "magnetic_order": "none"}, "run_times": {"this_property": ["Our DFT code, r²SCAN+rVV10 single point with Bader charges (54 atoms, 80 k-points): 64 s on 16 vCPUs (Intel Xeon)."]}}